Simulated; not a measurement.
{"formula": "PuB2", "space_group": "P6/mmm", "property": "orbital make-up of the electronic states", "method": {"name": "r²SCAN, with Löwdin's projections of the states", "program": "our DFT code", "known_error": "In our tests on 61 crystals, our DFT code and VASP agreed within 0.05 eV on a centre and 1 point on a share nine times in ten, but another choice of orbitals often changes a share by 10 to 60% of itself, and typically moves a centre by 0.1 eV, or by 0.3 for an early metal's d and 0.7 for a metal's p."}, "notes": ["Our DFT code projects the states on free atoms' orbitals, made orthogonal by Löwdin's method, and our own script averages over energy, so counts and shares are approximate.", "A shell's centre is the mean energy of the middle 80% of its filled states, over all its element's atoms, and its marks are the means around their 10% and 90% points. Its count includes its share of the bonds, so a formally empty shell has one too.", "Energies are from the Fermi level, and states are counted down to −12 eV, or −17 for Pu 6d and B 2p. A shell may have gaps between its marks, so its centre is a mean and needn't be a level. Weight in a distant band can pull a mark far out, and the centre too.", "In reality the 5f states of Pu are much changed by spin–orbit coupling and by correlation, which are left out, so their figures are only a rough guide.", "Densities of states are of both spins, and are converged to about 5%, except beside narrow peaks and in dips. Those at the Fermi level are averaged over about 0.1 eV, so beside a steep edge they take in its tail.", "The rest of the states lies in shells that aren't named, such as most elements' outer s, or in no orbital, as between the atoms. Most metals' empty p shells aren't projected on, so their neighbours' counts and shares take in part of that weight.", "The d shell of Pu is wide enough to take in part of the neighbours' states, so its weight in the filled states and at the Fermi level can be too high.", "The remaining notes are on the crystal's structure and ground state.", "A partly filled 5f shell has several states in r²SCAN, and a calculation can end in one that is up to 0.1 eV per atom above the lowest, with another gap and another ranking of the magnetic orders. In our tests, r²SCAN's volumes for metals with moments on plutonium ran from 6% too small to 10% too large.", "The ground state's moments on plutonium are the spins alone, without the orbital moments that spin–orbit coupling brings. The real moments on plutonium, and their order, may be quite different, and in many such metals they vanish.", "DFT can miss strong correlation in the 5f bands of plutonium, so the real states at the Fermi level may be quite different.", "r²SCAN can give a metal moments that are too large, or that the real one lacks, and can choose the wrong order."], "caution": "The crystal's structure or ground state is in some doubt; see the notes after the results.", "values": {"filled_shells": {"Pu 6d": {"electrons_per_atom": 2.3, "centre_eV": -3.52, "lower_mark_eV": -9.1, "upper_mark_eV": -0.7}, "Pu 5f": {"electrons_per_atom": 5.2, "centre_eV": -1.18, "lower_mark_eV": -2.4, "upper_mark_eV": -0.4}, "B 2p": {"electrons_per_atom": 2.2, "centre_eV": -3.29, "lower_mark_eV": -7.5, "upper_mark_eV": -0.8}}, "states_at_the_fermi_level_per_eV_per_atom": 0.76, "mean_states_per_eV_per_atom_in_ranges_from_the_fermi_level": {"−1.5 to 0 eV": 1.16, "−0.3 to 0 eV": 0.65, "0 to 0.3 eV": 0.78, "0 to 1.5 eV": 0.71}, "shares_at_the_fermi_level_percent": {"Pu 5f": 63, "B 2p": 20, "Pu 6d": 13, "the rest": 4}, "states_at_the_fermi_level_per_eV_per_atom_of_its_element": {"Pu 6d": 0.29, "Pu 5f": 1.45, "B 2p": 0.23}}, "structure": {"cell": {"a": 3.184, "c": 4.03}, "sites": [["Pu", "1a", 0, 0, 0], ["B", "2d", "1/3", "2/3", 0.5]], "relaxed_in": "r²SCAN", "starting_structure": "a measured one from the Crystallography Open Database"}, "ground_state": {"method": "r²SCAN", "program": "our DFT code", "energy_above_hull_meV_per_atom": 26, "magnetic_order": "antiferromagnetic"}, "notes_on_the_results": {"notes": ["Within 1.5 eV of the Fermi level the density of states, per eV and atom and averaged over about 0.1 eV, is highest (1.63) at −0.90 eV. It stays above half of that from −1.83 to −0.38 eV, which reaches beyond those 1.5 eV. Within 1.5 eV of the Fermi level it is lowest (0.45) at +1.30 eV.", "The remaining notes are on the crystal's structure and ground state.", "In its magnetic order, a distortion strains the crystal by up to 0.8%, which is averaged out in the structure that is given."]}, "run_times": {"this_property": ["Our DFT code, r²SCAN single point with density of states (6 atoms, 693 k-points, 4,032-point k-mesh for the density of states, spin-polarised): 22 s on 16 vCPUs (AMD EPYC)."]}}